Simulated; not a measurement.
{"formula": "Rb2Tb2NpS6", "space_group": "C2/m", "property": "band gap", "method": {"name": "HSE06, without phonons or spin–orbit coupling", "program": "our DFT code", "known_error": "We have no test on such magnets, and in our tests on four magnetic dioxides of actinides HSE06 missed the measured gap by 0.3 eV on average."}, "notes": ["Whether the gap is direct is judged in the zone of the magnetic cell, which is twice as large as the crystal's primitive cell and folds its bands.", "Real 4f levels can lie within the gap, and absorb light below it.", "Spin–orbit coupling, which is left out, splits a partly filled f shell, and may change this gap markedly.", "The remaining notes are on the crystal's structure and ground state.", "Tb is calculated as trivalent, with its 4f electrons held in the core, so their moment and levels are left out. Its PAW file is pslibrary's, regenerated with an added f projector that was set by agreement with VASP.", "A partly filled 5f shell has several states in r²SCAN, and a calculation can end in one that is up to 0.1 eV per atom above the lowest, with another gap and another ranking of the magnetic orders.", "The ground state's moments on neptunium are the spins alone, without the orbital moments that spin–orbit coupling brings. The real moments on neptunium, and their order, may be quite different, or they may vanish.", "r²SCAN puts the filled 5f levels of neptunium too high and the empty ones too low, so the real gap may be much wider than r²SCAN's.", "The ground state's values with spin–orbit coupling are our DFT code's without it, plus the changes that VASP finds in r²SCAN, since our DFT code can't add it with our PAW files that hold 4f electrons in the core.", "r²SCAN+rVV10 can choose the wrong magnetic order, or give one to a crystal that really has none."], "caution": "The crystal's structure or ground state is in some doubt; see the notes after the results.", "structure": {"cell": {"a": 6.957, "b": 12.032, "c": 8.091, "beta": 106.9}, "sites": [["Rb", "4g", 0, 0.1689, 0], ["Tb", "4h", 0, 0.3338, 0.5], ["Np", "2c", 0, 0, 0.5], ["S", "4i", 0.2624, 0, 0.3108], ["S", "8j", 0.2272, 0.1644, 0.6892]], "relaxed_in": "r²SCAN+rVV10", "starting_structure": "a calculated one from the Alexandria database"}, "values": {"band_gap_eV": 2.97, "gap_type": "direct", "least_direct_gap_eV": 2.97, "band_gap_with_spin_orbit_eV": null}, "ground_state": {"method": "r²SCAN+rVV10", "program": "our DFT code", "energy_above_hull_meV_per_atom": 5, "band_gap_eV": 1.5, "band_gap_with_spin_orbit_eV": 1.3, "magnetic_order_without_4f_moments": "antiferromagnetic", "kind_of_order_is_decided_in_this_method": false}, "notes_on_the_results": {"notes": ["HSE06 with spin–orbit coupling isn't set up here for magnets. The change that the coupling makes in VASP's r²SCAN would leave a gap of 2.77 eV, but what it does to this partly filled shell there needn't hold in HSE06.", "The remaining notes are on the crystal's structure and ground state.", "The ground state's band edges weren't searched for again with spin–orbit coupling, so its gap with that may be too wide.", "Its orders lie further apart than couplings of spins could put them, mostly by their fillings of the 5f orbitals, so the order is in doubt."]}, "run_times": {"this_property": ["Our DFT code, HSE06 single point with band energies, 2 runs (22 atoms, 12 k-points, bands at 6 k-points, spin-polarised): 8.4 to 12 min each on 32 vCPUs (Intel Xeon).", "Our DFT code, PBEsol+U single point, 2 runs (22 atoms, 6 k-points, spin-polarised): 51 s to 5.8 min each on 4 vCPUs (Intel Xeon).", "Our DFT code, PBEsol+U search for the lowest filling of the orbitals (22 atoms, 6 k-points, spin-polarised, light settings): 2.5 min on 4 vCPUs (Intel Xeon).", "Together these used 11 vCPU-hours."]}}